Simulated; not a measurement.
{"formula": "HfZn2", "space_group": "Fd-3m", "property": "surface energy and work function", "of": {"face": "(1 1 1)", "terminations": ["3 Zn, with Hf at 1.58 Å beneath it as cut", "Hf, with Zn at 0.53 Å beneath it as cut"]}, "method": {"name": "r²SCAN on a slab", "program": "dft", "known_error": "In our r²SCAN tests on four faces of Fe and Ni, work functions were 0.25 to 1.0 eV too low, and Fe's mean surface energy matched measurement; other magnets' are untested."}, "notes": ["The slab was started in the crystal's magnetic order, and no other was tried at the face.", "The surface stress is rough: in our test on one face of a metal, it went from 0.8 to 1.9 N/m with the mesh and the thickness.", "The moments are sizes, for each element's outermost atoms, however deep those lie. Each is within a sphere whose radius is about 0.4 of its atom's shortest bond, so a change in that bond at the face changes the value by that alone.", "The cut breaks 39.1 Hf–Zn (3.02 Å), 13.0 Zn–Zn (2.58 Å) and 4.3 Hf–Hf (3.16 Å) bonds per nm², for the two new faces together.", "The slab's two sides differ, so its energy and stress are their means, and any pair of numbers is in the order of the terminations.", "The slab is bare and stoichiometric. A learned potential (PET-OMat) chose its cut and starting positions, from which r²SCAN relaxed it, with its middle held. A reconstruction may have been missed, and no other thickness was tried.", "The values leave out spin–orbit coupling.", "The remaining notes are on the crystal's structure and ground state.", "r²SCAN can give a metal moments that are too large, or that the real one lacks, and can choose the wrong order."], "values": {"mean_surface_energy_J_per_m2": 1.75, "work_function_eV": [4.71, 3.71], "mean_tensile_surface_stress_averaged_over_directions_N_per_m": 1.7, "outer_atoms_move_out_from_slab_middle_A": [{"Zn": -0.05}, {"Hf": -0.15}], "moment_within_spheres_of_topmost_atoms_μB": [{"Hf": 0.48}, {"Hf": 0.58}], "their_moment_within_spheres_in_the_crystal_μB": [{"Hf": 0.61}, {"Hf": 0.61}]}, "structure": {"origin_choice": 2, "cell": {"a": 7.287}, "sites": [["Hf", "8a", 0.125, 0.125, 0.125], ["Zn", "16d", 0.5, 0.5, 0.5]], "relaxed_in": "r²SCAN", "starting_structure": "a measured one from the Crystallography Open Database", "slab": {"atoms": 18, "thickness_A": 12.6, "surface_cell": {"a": 5.15, "b": 5.15, "gamma": 120.0}}}, "ground_state": {"method": "r²SCAN", "program": "dft", "energy_above_hull_meV_per_atom": 0, "magnetic_order": "ferromagnetic"}, "run_times": {"this_property": ["The learned potential PET-OMat, first guess at the structure, which DFT may not use (6 atoms): 11 s on 4 vCPUs (AMD EPYC).", "The learned potential PET-OMat, screening and relaxations of candidate slabs, 3 runs (at most 96 atoms): from 32 s (1 face) to 1.9 min (7 faces) on 16 vCPUs (AMD EPYC), summing to 3.0 min.", "r²SCAN relaxation in a fixed cell, 5 runs (spin-polarised, cell with vacuum): from 35 s (18 atoms, 49 k-points, 4 steps) to 2.6 min (48 atoms, 20 k-points, 4 steps) on 16 vCPUs (AMD EPYC), summing to 6.8 min.", "r²SCAN single point, 8 runs (spin-polarised): from 48 s (12 atoms, 1,152 k-points) to 4.1 min (48 atoms, 48 k-points, cell with vacuum) on 16 vCPUs (AMD EPYC), summing to 14 min.", "r²SCAN single point, 2 runs (6 atoms, spin-polarised): 2.4 min (1,936 k-points) and 2.8 min (2,178 k-points) on 4 vCPUs (AMD EPYC).", "Together these used 6.8 vCPU-hours.", "These runs were for 5 cuts of its faces together."]}}